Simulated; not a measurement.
{"formula": "Tl3CrU2S6", "space_group": "C2/m", "property": "band gap", "method": {"name": "HSE06, without phonons or spin–orbit coupling", "program": "dft", "known_error": "We have no test on such magnets, and in our tests on four magnetic dioxides of actinides HSE06 missed the measured gap by 0.3 eV on average."}, "notes": ["The least direct gap is taken within one spin.", "Spin–orbit coupling, which is left out, may narrow or close this gap.", "In our tests on 202 insulators with thallium, it took 0.15 eV off the gap in the median, and up to 1.0.", "HSE06's band edges were sought on its k-mesh, at points where the ground state's bands lie at or near their edges, and where its own levels pointed to a narrower gap. So a place that symmetry doesn't fix is usually taken from those bands, and is only rough.", "HSE06 can open a false gap in a magnetic chalcogenide, pnictide or intermetallic compound of V, Cr, Fe, Co or Ni that is really a metal, or make a real gap far too wide: in one of our tests three times the measured one.", "HSE06 with spin–orbit coupling isn't set up here for magnets.", "Coordinates of k are in the reciprocal axes of the conventional cell.", "The remaining notes are on the crystal's structure and ground state.", "A partly filled 5f shell has several states in r²SCAN, and a calculation can end in one that is up to 0.1 eV per atom above the lowest, with another gap and another ranking of the magnetic orders.", "The ground state's moments on uranium are the spins alone, without the orbital moments that spin–orbit coupling brings. The real moments on uranium, and their order, may be quite different, or they may vanish.", "r²SCAN puts the filled 5f levels of uranium too high and the empty ones too low, which can close a gap, and then makes its magnetic order unreliable.", "Without a U, r²SCAN+rVV10 can turn an insulating sulfide or selenide with moments into a metal, as r²SCAN did GaV₄S₈ in our tests, though most such metals had no gap in HSE06 either.", "r²SCAN+rVV10 can give a metal moments that are too large, or that the real one lacks, and can choose the wrong order."], "caution": "Some of these results are doubtful; see the notes after them.", "structure": {"cell": {"a": 6.73, "b": 11.888, "c": 7.823, "beta": 106.34}, "sites": [["Tl", "2a", 0, 0, 0], ["Tl", "4g", 0, 0.3323, 0], ["Cr", "2d", 0, 0.5, 0.5], ["U", "4h", 0, 0.1662, 0.5], ["S", "4i", 0.2544, 0, 0.6885], ["S", "8j", 0.2276, 0.3382, 0.6982]], "relaxed_in": "r²SCAN+rVV10", "starting_structure": "a calculated one from the Alexandria database"}, "values": {"band_gap_eV": 0.37, "gap_type": "indirect", "valence_top_at": "zone-boundary point k = (0.5, 0.5, 0)", "conduction_bottom_at": "near k = (0.25, 0.25, −0.25)", "least_direct_gap_eV": 0.44, "least_direct_gap_at": "zone-boundary point k = (0.5, 0.5, −0.5)", "band_gap_with_spin_orbit_eV": null}, "ground_state": {"method": "r²SCAN+rVV10", "program": "dft", "energy_above_hull_meV_per_atom": 72, "band_gap_eV": 0.0, "band_gap_with_spin_orbit_eV": 0.0, "magnetic_order": "ferromagnetic", "kind_of_order_is_decided_in_this_method": false}, "notes_on_the_results": {"notes": ["Both edges belong to the majority spin.", "HSE06's state is the lower of two that were found with the d or f orbitals filled differently, by 3 meV per atom.", "The remaining notes are on the crystal's structure and ground state.", "Started from a learned potential's guess instead, DFT relaxes the crystal into another form, with space group C2/m and 25.07 Å³ per atom, which is 6 meV per atom lower, and which the energy above the hull doesn't count.", "The magnetic order is undecided, since the lowest states are too close to rank with confidence.", "Spin–orbit coupling takes the ground state's density of states at the Fermi level from 0.21 to 0.26 per eV per atom."]}, "run_times": {"this_property": ["HSE06 single point with band energies, 3 runs (12 atoms, 48 k-points, spin-polarised): from 12 min to 85 min (both of those: bands at 10 k-points) on 16 vCPUs (Intel Xeon), summing to 2.6 h.", "PBEsol+U single point, 2 runs (12 atoms, 12 k-points, spin-polarised): 27 to 46 s each on 4 vCPUs (Intel Xeon).", "PBEsol+U search for the lowest filling of the orbitals (12 atoms, 12 k-points, spin-polarised, light settings): 8.1 min on 4 vCPUs (Intel Xeon).", "Together these used 42 vCPU-hours."]}}